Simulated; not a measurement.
{"formula": "Cs2TlRh3F12", "space_group": "R-3m", "property": "electric field gradients and quadrupole couplings", "method": {"name": "r²SCAN", "program": "dft", "known_error": "In our tests on 74 crystals, 83 quadrupole couplings of various elements lay typically 10% from the measured ones, and within 25% four times in five, though small ones can be far off."}, "notes": ["The gradients are for atoms at rest. Vzz is the tensor's principal value of largest size. A coupling is the size of eQVzz/h, for the isotope's tabulated quadrupole moment Q (Stone, IAEA, INDC(NDS)-0833, 2021). A site's number counts its element's sites in the structure's order.", "Spin–orbit coupling is left out, which can move the gradients at and beside Tl. In our tests it moved some heavy elements' by next to nothing, and Bi's in Bi₂Se₃ by over half.", "We haven't compared a gradient at Tl with measurement, so the known error doesn't cover it.", "The remaining notes are on the crystal's structure and ground state.", "In our tests on compounds of Rh, Ir, Pd, Pt or Au with oxygen or a halogen, the gap in r²SCAN was typically 30 to 50% narrower than HSE06's, which may itself be too wide."], "structure": {"cell": {"a": 7.393, "c": 19.586}, "sites": [["Cs", "6c", 0, 0, 0.3819], ["Tl", "3a", 0, 0, 0], ["Rh", "9d", 0.5, 0, 0.5], ["F", "18h", 0.1354, 0.8646, 0.1501], ["F", "18h", 0.1439, 0.8561, 0.7343]], "relaxed_in": "r²SCAN", "starting_structure": "a calculated one from the Alexandria database"}, "values": {"sites": {"Cs": {"Vzz_1e21_V_per_m2": -6.23, "asymmetry": 0.0, "Vzz_axis": "along c", "isotope": "133Cs", "quadrupole_coupling_size_MHz": 0.517, "highest_NQR_line_MHz": 0.111}, "Tl": {"Vzz_1e21_V_per_m2": 6.09, "asymmetry": 0.0}, "Rh": {"Vzz_1e21_V_per_m2": -12.5, "asymmetry": 0.0}, "F1": {"Vzz_1e21_V_per_m2": 16.9, "asymmetry": 0.63}, "F2": {"Vzz_1e21_V_per_m2": 16.4, "asymmetry": 0.02}}}, "ground_state": {"method": "r²SCAN", "program": "dft", "energy_above_hull_meV_per_atom": 0, "magnetic_order": "none"}, "run_times": {"this_property": ["r²SCAN single point with electric field gradients (18 atoms, 5×5×5 k-mesh): 11 s on 4 vCPUs (AMD EPYC)."]}}